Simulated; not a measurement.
{"formula": "CaCoTeO6", "space_group": "C2", "property": "effective masses", "method": {"name": "r²SCAN+U without spin–orbit coupling or phonons, as the bare bands' conductivity masses, averaged over each edge's carriers at 300 K", "program": "Our DFT code and BoltzTraP2 26.3.1"}, "notes": ["A carrier's mass is the harmonic mean over directions.", "The distance to the next band is the least at one k-point, among the states within 0.1 eV of the edge.", "A density-of-states mass is that of one band with both spins which would hold as many carriers.", "The moments are held in their order, which a real crystal may have lost at 300 K. Another order, even of nearly the same energy, can halve or double a heavy mass.", "These masses can depend strongly on the U, and with the same U two codes differed by a quarter in one of our tests. Real carriers in such a crystal may hop as small polarons, which are left out.", "Coordinates of k are in the reciprocal axes of the conventional cell.", "The remaining notes are on the crystal's structure and ground state.", "The crystal's structure is within 0.1 Å of space group P312.", "In our tests on oxides, the gap in r²SCAN with a U missed measured ones by 0.5 eV on average, and was about as often too wide as too narrow.", "r²SCAN+U can choose the wrong magnetic order, or give one to a crystal that really has none.", "With a U, an order of the d orbitals can distort a crystal far more than it really does."], "caution": "Some of these results are doubtful; see the notes after them.", "values": {"electron_mass_mₑ": 21, "electron_masses_by_direction_mₑ": {"at 19° from the normal to the bc plane": 16, "along b": 18, "at 19° from c": 40}, "electron_density_of_states_mass_mₑ": 16, "effective_density_of_conduction_states_at_300_K_per_cm3": 1.5e+21, "conduction_bottom_at": "Γ", "distance_to_the_next_conduction_band_of_its_spin_eV": 0.56, "distance_to_the_conduction_bottom_of_the_other_spin_eV": 0.25, "hole_mass_mₑ": 3.3, "hole_masses_by_direction_mₑ": {"at 11° from [101]": 2.2, "along b": 3.1, "at 12° from [10−1]": 7.6}, "hole_density_of_states_mass_mₑ": 3.3, "effective_density_of_valence_states_at_300_K_per_cm3": 1.5e+20, "valence_top_at": "zone-boundary point k = (0, 1, 0)", "distance_to_the_next_valence_band_of_its_spin_eV": 0.24, "distance_to_the_valence_top_of_the_other_spin_eV": 0.16}, "structure": {"cell": {"a": 5.028, "b": 8.603, "c": 5.085, "beta": 90.57}, "sites": [["Ca", "2a", 0, 0, 0], ["Co", "2b", 0, 0.6699, 0.5], ["Te", "2b", 0, 0.331, 0.5], ["O", "4c", 0.129, 0.5019, 0.7071], ["O", "4c", 0.1795, 0.8087, 0.7086], ["O", "4c", 0.1908, 0.1835, 0.7113]], "relaxed_in": "r²SCAN+U (U = 2.3 eV on Co)", "starting_structure": "a guess, made by putting other elements into a structure that a learned potential had relaxed, and scaling its cell"}, "ground_state": {"method": "r²SCAN+U", "program": "our DFT code", "energy_above_hull_meV_per_atom": 7, "magnetic_order": "ferromagnetic", "kind_of_order_is_decided_in_this_method": false}, "repeats": [{"of": "a calculation of effective masses", "report": ["Carrier masses, on the structure that our DFT code relaxed, by BoltzTraP2 on VASP's bands in r²SCAN+U without spin–orbit coupling, whose gap is 1.75 eV. They are averaged over the carriers in all of a band edge's valleys at 300 K, with one relaxation time. Below, k is in the reciprocal axes of the conventional cell.", "Electrons, whose edge lies at Γ: 16.2 mₑ at 22° from the normal to the bc plane, 19.2 along b and 36.8 at 22° from [10−1], with a harmonic mean of 21.3. Their band comes within 0.02 eV of that edge at the zone-boundary point k = (0, 1, 0), where the gap counts as direct. Their density-of-states mass, that of one band with both spins which would hold as many carriers as all their valleys do, is 17.2 mₑ. At the edge's own wavevector, the next band of its spin lies 0.90 eV higher. Among the states within 0.1 eV of the edge, that vertical distance falls to about 0.49 eV. The other spin's edge lies about 0.23 eV higher.", "Holes, whose edge lies at the zone-boundary point k = (0, 1, 0): 2.22 mₑ at 11° from [101], 3.25 along b and 7.60 at 12° from [10−1], with a harmonic mean of 3.37. Their density-of-states mass, that of one band with both spins which would hold as many carriers as all their valleys do, is 3.38 mₑ. At the edge's own wavevector, the next band of its spin lies 0.51 eV lower. Among the states within 0.1 eV of the edge, that vertical distance falls to about 0.24 eV. The other spin's edge lies about 0.17 eV lower.", "Each run chooses its own uniform k-mesh, which here has 512 points, so part of any difference from another run may be the mesh's.", "These masses can depend strongly on the U, and with the same U two codes differed by a quarter in one of our tests. Real carriers in such a crystal may hop as small polarons, which are left out.", "VASP can't search for the lowest filling of the d orbitals, so it was started from the one that our DFT code found, and kept that."], "run_times": {"this_calculation": ["Our DFT code, r²SCAN+U single point, 4 runs (9 atoms, spin-polarised): from 8 s (45 k-points, light settings) to 22 s (96 k-points) on 4 vCPUs (AMD EPYC), summing to 54 s.", "Our DFT code, r²SCAN+U single point (9 atoms, 360 k-points, spin-polarised): 11 s on 16 vCPUs (AMD EPYC).", "Our DFT code, r²SCAN+U search for the lowest filling of the orbitals, 2 runs (9 atoms, 3×3×3 k-mesh, spin-polarised, light settings): 12 to 40 s each on 4 vCPUs (AMD EPYC).", "BoltzTraP2, band interpolation and Boltzmann transport (9 atoms, 6 bands, 423 irreducible k-points): 12 s on 4 vCPUs (AMD EPYC)."]}}], "notes_on_the_results": {"notes": ["HSE06 puts the conduction bottom at zone-boundary point k = (0, 1, 0), so the electrons' masses may differ from these.", "The gap of these bands, 1.67 eV, is well under HSE06's, 2.87, but HSE06 can overstate the gaps of such compounds, so either may be the nearer.", "The remaining notes are on the crystal's structure and ground state.", "The crystal's relaxation began in space group P312 with 9 atoms in the primitive cell, and didn't keep that symmetry.", "The magnetic order is undecided, since the lowest states are too close to rank with confidence.", "The gap depends on the order: in r²SCAN+U and on the same k-points, another state, with opposed spins and no net moment, has a gap that is 0.07 eV wider."], "on_the_method": {"known_error": "We have no test on magnets or on bands as narrow as its electrons' and holes', whose masses depend strongly on the functional and the U, and whose real carriers often hop as small polarons."}}, "run_times": {"this_property": ["Our DFT code, r²SCAN+U single point with band energies, 6 runs (9 atoms, 360 k-points, spin-polarised): from 11 s (bands at 9 k-points) to 42 s (bands at 303 k-points) on 16 vCPUs (AMD EPYC), summing to 2.7 min.", "BoltzTraP2, band interpolation and Boltzmann transport (9 atoms, 6 bands, 422 irreducible k-points): 16 s on 4 vCPUs (AMD EPYC).", "Together these used 44 vCPU-minutes."]}}